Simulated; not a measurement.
{"formula": "Sc2Se3", "space_group": "R-3m", "property": "phonon spectrum", "method": {"name": "harmonic phonons by finite displacements in r²SCAN+rVV10", "program": "The DFT code for the forces and phonopy 4.13 for the interpolation, with our own scripts for the force constants and sums", "known_error": "In our tests of r²SCAN on insulators without moments, the highest optical frequency at Γ, without any longitudinal shift, was typically 1.3% from the measured one (91 crystals) and the entropy at 298 K 1.2% (62), with nine in ten within about 6 and 4%, but one soft polar mode was 30% too low."}, "notes": ["The force constants are from frozen waves at 8 distinct wavevectors, on a superlattice that is at least 15 Å across.", "The LO–TO splitting is from Born charges and ε∞ found by perturbation theory with r²SCAN.", "The optical frequencies at Γ are without the shift of the longitudinal modes.", "The sums over the modes are given whether or not the crystal survives to each temperature, and leave out anharmonicity and thermal expansion.", "An instability between the calculated wavevectors could be missed, as could a weak one to a uniform strain.", "The Debye temperature is that of a Debye spectrum with the same mean frequency, and can lie far from the usual one, which rests on the sound waves.", "The dispersion's lines are in the reciprocal axes of the conventional cell, and run from Γ up to the wave that doubles the primitive cell. A point with * is interpolated, which is least sure for the lowest branches, and can make a real mode imaginary. At ζ = 0 the longitudinal modes have their shift for that direction.", "Wavevectors q are in the reciprocal axes of the conventional cell.", "The remaining notes are on the crystal's structure and ground state.", "The gap in r²SCAN+rVV10 is typically 20 to 30% too narrow, by our tests."], "caution": "The crystal's structure or ground state is in some doubt; see the notes after the results.", "structure": {"cell": {"a": 3.856, "c": 28.11}, "sites": [["Sc", "6c", 0, 0, 0.3964], ["Se", "3a", 0, 0, 0], ["Se", "6c", 0, 0, 0.2226]], "relaxed_in": "r²SCAN+rVV10", "starting_structure": "a calculated one from the Alexandria database"}, "values": {"has_imaginary_modes": false, "highest_frequency_cm-1": 311, "optical_frequencies_at_gamma_cm-1": [66, 66, 113, 122, 122, 180, 210, 210, 217, 217, 278, 298], "highest_longitudinal_frequency_at_gamma_cm-1": 309, "frequencies_at_zone_boundary_cm-1": {"q = (0, 0, 3/2)": [19, 19, 39, 62, 62, 103, 123, 123, 183, 211, 211, 217, 217, 298, 301], "q = (1/2, 0, 1/2)": [84, 92, 102, 115, 115, 126, 133, 150, 174, 207, 210, 224, 231, 276, 311], "q = (0, 1/2, 1)": [87, 94, 100, 113, 115, 126, 132, 149, 174, 208, 210, 224, 230, 279, 310]}, "dispersion_cm-1": {"(ζ, 0, 0)": {"ζ = 0": [0, 0, 0, 66, 66, 113, 122, 130, 180, 211, 217, 217, 278, 298, 309], "ζ = 3/8*": [82, 88, 91, 95, 115, 128, 132, 157, 168, 208, 211, 224, 233, 275, 310], "ζ = 3/4": [62, 68, 79, 83, 105, 117, 127, 151, 173, 211, 213, 221, 257, 271, 307], "ζ = 9/8*": [37, 40, 60, 69, 82, 104, 124, 139, 180, 211, 216, 223, 265, 289, 291], "ζ = 3/2": [87, 94, 100, 113, 115, 126, 132, 149, 174, 208, 210, 224, 230, 279, 310]}, "(ζ, ζ, 0)": {"ζ = 0": [0, 0, 0, 66, 66, 113, 122, 130, 180, 211, 217, 217, 278, 298, 309], "ζ = 1/6*": [66, 81, 88, 92, 104, 118, 130, 154, 169, 214, 215, 221, 257, 270, 300], "ζ = 1/4": [91, 92, 108, 113, 114, 130, 140, 156, 163, 216, 220, 225, 246, 274, 287], "ζ = 1/3*": [99, 101, 114, 115, 118, 138, 148, 157, 158, 216, 226, 226, 250, 275, 275], "ζ = 1/2": [87, 94, 100, 113, 115, 126, 132, 149, 174, 208, 210, 224, 230, 279, 310]}, "(0, 0, ζ)": {"ζ = 0": [0, 0, 0, 66, 66, 113, 122, 122, 181, 211, 211, 217, 217, 298, 301], "ζ = 3/8*": [7, 7, 14, 66, 66, 112, 122, 122, 181, 211, 211, 217, 217, 298, 301], "ζ = 3/4*": [13, 13, 26, 64, 64, 108, 122, 122, 182, 211, 211, 217, 217, 298, 301], "ζ = 9/8*": [17, 17, 36, 63, 63, 104, 123, 123, 182, 211, 211, 217, 217, 298, 301], "ζ = 3/2": [19, 19, 39, 62, 62, 103, 123, 123, 183, 211, 211, 217, 217, 298, 301]}}, "density_of_states": {"bin_width_cm-1": 20, "percent_of_modes": [0, 1, 2, 5, 13, 14, 11, 7, 6, 0, 12, 10, 3, 7, 4, 4]}, "mean_frequency_cm-1": 167, "mean_frequency_by_element_cm-1": {"Sc": 204, "Se": 142}, "debye_temperature_of_the_mean_frequency_K": 320, "widest_gap_cm-1": 24, "branch_groups": [{"branches": 9, "range_cm-1": [0, 183], "kinetic_energy_percent": {"Se": 80, "Sc": 20}}, {"branches": 6, "range_cm-1": [207, 311], "kinetic_energy_percent": {"Sc": 70, "Se": 30}}], "zero_point_energy_meV_per_atom": 31.0, "vibrational_free_energy_meV_per_atom": {"50 K": 31, "100 K": 27, "200 K": 8, "298 K": -23, "600 K": -157, "1000 K": -396}, "vibrational_entropy_J_per_K_mol_atoms": {"50 K": 3.4, "100 K": 11.4, "200 K": 24.7, "298 K": 33.8, "600 K": 50.7, "1000 K": 63.3}, "isochoric_heat_capacity_J_per_K_mol_atoms": {"50 K": 7.3, "100 K": 15.8, "200 K": 21.8, "298 K": 23.4, "600 K": 24.6, "1000 K": 24.8}, "isochoric_specific_heat_at_298_K_J_per_g_K": 0.359, "mean_on_site_force_constant_N_per_m": {"Sc": 126, "Se": 109}, "rms_displacement_along_one_axis_at_298_K_Å": {"Sc": 0.098, "Se": 0.095}, "rms_displacement_along_one_axis_at_0_K_Å": {"Sc": 0.048, "Se": 0.043}, "rms_displacement_by_axis_at_298_K_Å": {"Sc": {"c": 0.109, "perpendicular to c": 0.093}, "Se": {"c": 0.098, "perpendicular to c": 0.093}}}, "ground_state": {"method": "r²SCAN+rVV10", "program": "dft", "energy_above_hull_meV_per_atom": 68, "magnetic_order": "none"}, "notes_on_the_results": {"notes": ["The zone's boundary is listed only where a wave doubles the cell. The softest mode there has 73% of its kinetic energy on Se and 27% on Sc, and moves the atoms mostly perpendicular to c.", "The remaining notes are on the crystal's structure and ground state.", "The crystal lies 68 meV per atom above another structure of this formula, one from the Materials Project in space group Fddd."]}, "run_times": {"this_property": ["r²SCAN+rVV10 single point, 7 runs (5 atoms, 256 k-points): 13 to 36 s each on 4 vCPUs (Intel Xeon), summing to 3.7 min.", "r²SCAN+rVV10 single point, 33 runs: from 19 s (10 atoms, 128 k-points) to 58 s (20 atoms, 64 k-points) on 16 vCPUs (Intel Xeon), summing to 18 min.", "r²SCAN DFPT permittivity and Born charges with their ground state (5 atoms, 121 k-points, 432-point k-mesh for the density and further k-points of its own for the field's response): 98 s on 4 vCPUs (Intel Xeon).", "phonopy, phonon spectrum and thermal properties from given force constants (5 atoms): 2 s on 4 vCPUs (AMD EPYC).", "phonopy, phonon density of states from given force constants (5 atoms): 2 s on 4 vCPUs (AMD EPYC).", "phonopy, phonon dispersion from given force constants (5 atoms): 2 s on 4 vCPUs (AMD EPYC).", "Together these used 5.3 vCPU-hours."]}}